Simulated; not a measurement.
{"formula": "C14H18Cl2N2Pd", "space_group": "P-1", "property": "effective masses", "method": {"name": "r²SCAN+rVV10 without spin–orbit coupling or phonons, as the bare bands' conductivity masses, averaged over each edge's carriers at 300 K", "program": "The DFT code and BoltzTraP2 26.3.1"}, "notes": ["A carrier's mass is the harmonic mean over directions.", "The distance to the next band is the least at one k-point, among the states within 0.1 eV of the edge.", "A density-of-states mass gives the effective density of states at 300 K, and can lie under the conductivity mass where a band isn't parabolic.", "Values are capped at 50 mₑ. A heavier mass is only rough, and the interpolation's noise can make it far too light.", "Coordinates of k are in the reciprocal axes of the conventional cell.", "The remaining notes are on the crystal's structure and ground state.", "In a crystal of molecules, the gap in r²SCAN+rVV10 was typically 35 to 45% narrower than by G₀W₀ in our tests."], "structure": {"cell": {"a": 7.731, "b": 7.497, "c": 7.791, "alpha": 115.05, "beta": 113.49, "gamma": 94.83}, "sites": [["N", "2i", 0.2747, 0.1101, 0.2592], ["H", "2i", 0.0415, 0.235, 0.4568], ["H", "2i", 0.0711, 0.3825, 0.3383], ["H", "2i", 0.2049, 0.4918, 0.6232], ["H", "2i", 0.1951, 0.6509, 0.2653], ["H", "2i", 0.2519, 0.7127, 0.9971], ["H", "2i", 0.2778, 0.9584, 0.6173], ["H", "2i", 0.2926, 0.8698, 0.8924], ["H", "2i", 0.4643, 0.5076, 0.2256], ["H", "2i", 0.4908, 0.7923, 0.0273], ["Pd", "1a", 0, 0, 0], ["C", "2i", 0.1487, 0.3507, 0.4687], ["C", "2i", 0.3143, 0.2716, 0.45], ["C", "2i", 0.3447, 0.7182, 0.3994], ["C", "2i", 0.3608, 0.8396, 0.0258], ["C", "2i", 0.3894, 0.8877, 0.5945], ["C", "2i", 0.4177, 0.0271, 0.2358], ["C", "2i", 0.4949, 0.6396, 0.3766], ["Cl", "2i", 0.1111, 0.2012, 0.8825]], "relaxed_in": "r²SCAN+rVV10", "starting_structure": "a measured one from the Crystallography Open Database"}, "values": {"electron_mass_mₑ": 11, "electron_masses_by_direction_mₑ": {"at 7° from [111]": 5.7, "at 19° from b": 12, "at 16° from [1−1−1]": "over 50"}, "electron_density_of_states_mass_mₑ": 8.3, "effective_density_of_conduction_states_at_300_K_per_cm3": 6e+20, "conduction_bottom_at": "zone-boundary point k = (0.5, 0, 0)", "distance_to_the_next_conduction_band_eV": 0.44, "hole_mass_mₑ": 36, "hole_masses_by_direction_mₑ": {"at 3° from b": 15, "at 28° from c": "over 50", "normal to the bc plane": "over 50"}, "hole_density_of_states_mass_mₑ": 16, "effective_density_of_valence_states_at_300_K_per_cm3": 1.5e+21, "valence_top_at": "zone-boundary point k = (0.5, 0.5, −0.5)", "distance_to_the_next_valence_band_eV": 0.1}, "ground_state": {"method": "r²SCAN+rVV10", "program": "dft", "energy_above_hull_meV_per_atom": 148, "magnetic_order": "none"}, "notes_on_the_results": {"notes": ["Electrons, whose edge lies at the zone-boundary point k = (0.5, 0, 0): 5.67 mₑ at 7° from [111], 12.5 at 19° from b and 66 at 16° from [1−1−1], with a harmonic mean of 11.1. Their density-of-states mass, with all bands and valleys, is 8.30 mₑ. At the edge's own wavevector, the next band lies 0.78 eV higher. Among the states within 0.1 eV of the edge, that vertical distance falls to about 0.44 eV.", "Holes, whose edge lies at the zone-boundary point k = (0.5, 0.5, −0.5): 15.4 mₑ at 3° from b, 62 at 28° from c and 570 normal to the bc plane, with a harmonic mean of 36.2. Their density-of-states mass, with all bands and valleys, is 15.6 mₑ. At the edge's own wavevector, the next band lies 0.19 eV lower. Among the states within 0.1 eV of the edge, that vertical distance falls to about 0.10 eV.", "The remaining notes are on the crystal's structure and ground state.", "Its volume ends 9% smaller and its cell's b ends 7% shorter than in the measured structure from which it began. The calculation leaves out thermal and zero-point expansion."], "on_the_method": {"known_error": "We have no test on crystals of molecules or on bands as narrow as its electrons' and holes', whose masses depend strongly on the functional, and whose real carriers often hop as small polarons."}}, "run_times": {"this_property": ["r²SCAN+rVV10 single point with band energies, 4 runs (37 atoms, 3×3×3 k-mesh): from 8 s (bands at 118 k-points) to 23 s (bands at 320 k-points) on 16 vCPUs (AMD EPYC), summing to 63 s.", "BoltzTraP2, band interpolation and Boltzmann transport (37 atoms, 4 bands, 170 irreducible k-points): 4 s on 4 vCPUs (AMD EPYC).", "Together these used 17 vCPU-minutes."]}}